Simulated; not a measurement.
{"formula": "Ba2PtGa3", "space_group": "Fmmm", "property": "Bader charges", "method": {"name": "r²SCAN, with Bader's analysis of the density", "program": "our DFT code", "known_error": "In our tests on over 100 crystals, our DFT code's and VASP's mean charges of an element differed by 0.01 e in the median, and by about 0.3 e at most, in perchlorates, where our DFT code's match a calculation with all the electrons."}, "notes": ["A Bader charge is not an oxidation state: in a salt it's usually smaller, and in an alloy it also counts how the atoms share the space.", "Our own script averages the atoms' charges, and gives any maximum of the density on a bond between two like atoms of a non-metal or metalloid to those atoms.", "Electrons between the atoms, as in an electride, count as an atom's unless the density has a maximum there.", "The values leave out spin–orbit coupling."], "values": {"mean_charges_e": {"Ba": 1.25, "Pt": -1.33, "Ga": -0.39}, "mean_basin_volumes_Å3": {"Ba": 28.8, "Pt": 32.1, "Ga": 25.9}}, "structure": {"cell": {"a": 8.909, "b": 10.027, "c": 14.978}, "sites": [["Ba", "8f", 0.25, 0.25, 0.25], ["Ba", "8h", 0, 0.2313, 0], ["Pt", "8i", 0, 0, 0.163], ["Ga", "8i", 0, 0, 0.3308], ["Ga", "16n", 0.2459, 0, 0.4146]], "relaxed_in": "r²SCAN", "starting_structure": "a calculated one from the Alexandria database"}, "ground_state": {"method": "r²SCAN", "program": "our DFT code", "energy_above_hull_meV_per_atom": 79, "magnetic_order": "none"}, "run_times": {"this_property": ["Our DFT code, r²SCAN single point with Bader charges (12 atoms, 288 k-points): 25 s on 16 vCPUs (Intel Xeon)."]}}